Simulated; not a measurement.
{"formula": "Pb2TiO4", "space_group": "Pnma", "property": "band gap", "method": {"name": "HSE06, without phonons or spin–orbit coupling, but for the values that name the coupling", "program": "dft", "known_error": "In our tests on 25 oxides of early transition metals to which it gave 2 to 4 eV, HSE06 missed the measured gap, mostly an edge of absorption, by 0.4 eV on average, and was usually too wide."}, "notes": ["HSE06's band edges were sought on its k-mesh, at points where the ground state's bands lie at or near their edges, and where its own levels pointed to a narrower gap. So a place that symmetry doesn't fix is usually taken from those bands, and is only rough.", "The change that spin–orbit coupling makes to the gap is from HSE06 made self-consistent with it.", "Coordinates of k are in the reciprocal axes of the conventional cell."], "caution": "The crystal's structure or ground state is in some doubt; see the notes after the results.", "structure": {"cell": {"a": 11.866, "b": 7.437, "c": 5.643}, "sites": [["Pb", "4a", 0, 0, 0], ["Pb", "4c", 0.2194, 0.25, 0.4924], ["Ti", "4c", 0.4015, 0.25, 0.9314], ["O", "4c", 0.0416, 0.25, 0.708], ["O", "4c", 0.4111, 0.25, 0.2548], ["O", "8d", 0.1672, 0.5589, 0.2909]], "relaxed_in": "r²SCAN", "starting_structure": "a calculated one from the Alexandria database"}, "values": {"band_gap_eV": 3.5, "gap_type": "indirect", "valence_top_at": "near k = (0, 0.33, 0)", "conduction_bottom_at": "zone-boundary point k = (0.5, 0, 0.5)", "least_direct_gap_eV": 3.98, "least_direct_gap_at": "zone-boundary point k = (0.5, 0, 0)", "band_gap_with_spin_orbit_eV": 3.27, "least_direct_gap_with_spin_orbit_eV": 3.7}, "ground_state": {"method": "r²SCAN", "program": "dft", "energy_above_hull_meV_per_atom": 104, "band_gap_eV": 2.85, "band_gap_with_spin_orbit_eV": 2.62, "magnetic_order": "none"}, "notes_on_the_results": {"notes": ["The remaining notes are on the crystal's structure and ground state.", "Another structure of this formula, one built by analogy in space group P4_2/mbc, lies 84 meV per atom below the crystal."]}, "run_times": {"this_property": ["HSE06 single point with band energies, 2 runs (28 atoms): 29 s (8 k-points, bands at 3 k-points) and 46 s (16 k-points, bands at 5 k-points) on 16 vCPUs (AMD EPYC).", "HSE06+SOC single point with band energies (28 atoms, 8 k-points, bands at 3 k-points): 2.5 min on 32 vCPUs (AMD EPYC).", "Together these used 99 vCPU-minutes."]}}